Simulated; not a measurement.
{"formula": "LuBr3", "space_group": "R-3", "property": "electric field gradients and quadrupole couplings", "method": {"name": "r²SCAN+rVV10", "program": "dft", "known_error": "In our tests on 74 crystals, 83 quadrupole couplings of various elements lay typically 10% from the measured ones, and within 25% four times in five, though small ones can be far off."}, "notes": ["The gradients are for atoms at rest. Vzz is the tensor's principal value of largest size. A coupling is the size of eQVzz/h, for the isotope's tabulated quadrupole moment Q (Stone, IAEA, INDC(NDS)-0833, 2021).", "Spin–orbit coupling is left out, which can move the gradients at and beside Lu. In our tests it moved some heavy elements' by next to nothing, and Bi's in Bi₂Se₃ by over half.", "The remaining notes are on the crystal's structure and ground state.", "The gap of a halide in r²SCAN+rVV10 is typically 25 to 35% too narrow, by our tests."], "structure": {"cell": {"a": 6.89, "c": 18.944}, "sites": [["Lu", "6c", 0, 0, 0.1664], ["Br", "18f", 0.0008, 0.3493, 0.4172]], "relaxed_in": "r²SCAN+rVV10", "starting_structure": "a calculated one from the Alexandria database"}, "values": {"sites": {"Lu": {"Vzz_1e21_V_per_m2": 0.6, "asymmetry": 0.0, "isotope": "175Lu", "quadrupole_coupling_size_MHz": 50.2, "highest_NQR_line_MHz": 10.8}, "Br": {"Vzz_1e21_V_per_m2": -11.3, "asymmetry": 0.19, "Vzz_axis": "at 89° to its shortest bond (to Lu)", "isotope": "79Br", "quadrupole_coupling_size_MHz": 84.7, "highest_NQR_line_MHz": 42.6}}}, "ground_state": {"method": "r²SCAN+rVV10", "program": "dft", "energy_above_hull_meV_per_atom": 0, "magnetic_order": "none"}, "notes_on_the_results": {"notes": ["By Löwdin's projections, Br's p orbital along the axis of Vzz holds 1.84 electrons, and the two across it 1.75 each on average. These counts move charge from anions to cations, so they compare only between sites with like neighbours, and to about 0.03 electron. In our tests an imbalance of under 0.2 electron followed the gradient poorly."]}, "run_times": {"this_property": ["r²SCAN+rVV10 single point with electric field gradients (8 atoms, 196 k-points): 26 s on 4 vCPUs (Intel Xeon).", "r²SCAN+rVV10 single point (8 atoms, 196 k-points): 31 s on 4 vCPUs (Intel Xeon).", "Together these used 3.8 vCPU-minutes."]}}